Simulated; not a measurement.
{"formula": "Ti5As2S", "space_group": "Pbam", "property": "Bader charges", "method": {"name": "r²SCAN, with Bader's analysis of the density", "program": "our DFT code", "known_error": "In our tests on over 100 crystals, our DFT code's and VASP's mean charges of an element differed by 0.01 e in the median, and by about 0.3 e at most, in perchlorates, where our DFT code's match a calculation with all the electrons."}, "notes": ["Sites are numbered by element in the order of the structure's list, and are given only where an element's atoms differ by 0.05 e or more.", "A Bader charge is not an oxidation state: in a salt it's usually smaller, and in an alloy it also counts how the atoms share the space.", "Our own script averages the atoms' charges, and gives any maximum of the density on a bond between two like atoms of a non-metal or metalloid to those atoms.", "Electrons between the atoms, as in an electride, count as an atom's unless the density has a maximum there."], "structure": {"cell": {"a": 6.884, "b": 10.111, "c": 3.584}, "sites": [["Ti", "2a", 0, 0, 0], ["Ti", "4g", 0.1526, 0.2968, 0], ["Ti", "4h", 0.2053, 0.5738, 0.5], ["As", "4h", 0.0743, 0.8235, 0.5], ["S", "2c", 0, 0.5, 0]], "relaxed_in": "r²SCAN", "starting_structure": "a calculated one from the Alexandria database"}, "values": {"mean_charges_e": {"Ti": 1.11, "As": -1.89, "S": -1.76}, "charges_of_unlike_sites_e": {"Ti1": 0.86, "Ti2": 1.24, "Ti3": 1.09}, "mean_basin_volumes_Å3": {"Ti": 11.5, "As": 23.5, "S": 20.1}}, "ground_state": {"method": "r²SCAN", "program": "our DFT code", "energy_above_hull_meV_per_atom": 37, "magnetic_order": "none"}, "run_times": {"this_property": ["Our DFT code, r²SCAN single point with Bader charges (16 atoms, 352 k-points): 16 s on 16 vCPUs (AMD EPYC)."]}}